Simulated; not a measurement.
{"formula": "LaCoGe2", "space_group": "Cmcm", "property": "surface energy and work function", "of": {"face": "(0 0 1)", "termination": "LaCoGe2, with LaCoGe2 at 2.11 Å beneath it as cut"}, "method": {"name": "r²SCAN on a slab", "program": "dft", "known_error": "In our r²SCAN tests on four faces of Fe and Ni, work functions were 0.25 to 1.0 eV too low, and Fe's mean surface energy matched measurement; other magnets' are untested."}, "notes": ["Those differ slightly, which adds to the error of any difference between the runs, and can by itself fail a check.", "The slab was started in the crystal's magnetic order, and no other was tried at the face.", "The surface stress is rough: in our test on one face of a metal, it went from 0.8 to 1.9 N/m with the mesh and the thickness.", "The moments are sizes, for each element's outermost atoms, however deep those lie. Each is within a sphere whose radius is about 0.4 of its atom's shortest bond, so a change in that bond at the face changes the value by that alone.", "The cut breaks 16.3 La–Ge (3.18 to 3.23 Å), 10.9 La–Co (3.24 to 3.26 Å), 5.4 Co–Ge (2.42 Å) and 2.7 Ge–Ge (2.57 Å) bonds per nm², for the two new faces together.", "The slab is bare and stoichiometric. A learned potential (PET-OMat) chose its cut and starting positions, from which r²SCAN relaxed it. A reconstruction may have been missed, and no other thickness was tried."], "caution": "The crystal's structure or ground state is in some doubt; see the notes after the results.", "structure": {"cell": {"a": 4.322, "b": 17.033, "c": 4.217}, "sites": [["La", "4c", 0, 0.11, 0.25], ["Co", "4c", 0, 0.3195, 0.25], ["Ge", "4c", 0, 0.4561, 0.25], ["Ge", "4c", 0, 0.7499, 0.25]], "relaxed_in": "r²SCAN", "starting_structure": "a calculated one from the Materials Project", "slab": {"atoms": 48, "thickness_A": 12.6, "surface_cell": {"a": 8.64, "b": 8.79, "gamma": 75.8}}}, "values": {"surface_energy_J_per_m2": 1.09, "work_function_eV": 3.82, "tensile_surface_stress_averaged_over_directions_N_per_m": 1.7, "outer_atoms_move_out_from_slab_middle_A": {"Co": -0.01, "La": -0.04, "Ge": {"least": -0.04, "greatest": 0.12}}, "moment_within_spheres_of_topmost_atoms_μB": {"Co": 1.86}, "their_moment_within_spheres_in_the_crystal_μB": {"Co": 1.05}}, "ground_state": {"method": "r²SCAN", "program": "dft", "energy_above_hull_meV_per_atom": 0, "magnetic_order": "antiferromagnetic"}, "notes_on_the_results": {"notes": ["The remaining notes are on the crystal's structure and ground state.", "Only some starts reach its moments, and DFT often gives such a metal moments that the real one lacks, so this one's may not be real.", "In its magnetic order, a distortion strains the crystal by up to 0.3%, which is averaged out in the structure that is given."]}, "run_times": {"this_property": ["The learned potential PET-OMat, first guess at the structure, which DFT may not use (16 atoms): 9 s on 4 vCPUs (AMD EPYC).", "The learned potential PET-OMat, screening and relaxations of candidate slabs, 3 runs (at most 96 atoms): from 53 s (1 face) to 4.8 min (12 faces) on 16 vCPUs (AMD EPYC), summing to 6.6 min.", "r²SCAN relaxation in a fixed cell (32 atoms, 24 k-points, spin-polarised, cell with vacuum, 7 steps): 3.8 min on 16 vCPUs (AMD EPYC).", "r²SCAN single point (32 atoms, 54 k-points, spin-polarised, cell with vacuum): 3.9 min on 16 vCPUs (AMD EPYC).", "r²SCAN single point, 2 runs (16 atoms, spin-polarised): 7 s (648 k-points) and 7 s (702 k-points) on one H100 GPU.", "r²SCAN single point, 2 runs (spin-polarised): 87 s (16 atoms, 784 k-points) and 2.1 min (48 atoms, 49 k-points, cell with vacuum) on 16 vCPUs (AMD EPYC).", "r²SCAN relaxation in a fixed cell, 2 runs (spin-polarised, cell with vacuum): 85 s (32 atoms, 36 k-points, 6 steps) and 3.7 min (48 atoms, 25 k-points, 9 steps) on 16 vCPUs (AMD EPYC).", "r²SCAN single point (32 atoms, 81 k-points, spin-polarised, cell with vacuum): 10 min on 16 vCPUs (AMD EPYC).", "Together these used 8.9 vCPU-hours and 13 s of an H100.", "These runs were for 3 cuts of its faces together."]}}